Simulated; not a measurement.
{"formula": "Li2Nb4O11", "space_group": "C2/m", "property": "Seebeck coefficient against doping and temperature", "of": {"carriers": "electrons"}, "method": {"name": "Boltzmann equation at a constant relaxation time, on r²SCAN's bands with spin–orbit coupling and without rVV10", "program": "The DFT code and BoltzTraP2 26.3.1", "known_error": "In our only tests with gaps over 1 eV in r²SCAN, on three oxides and TiCoSb, whose gaps reach 2.2 eV, it fell short of all 14 measured coefficients, typically by a third. Our checks add no k-points between the lines that a note describes, so a value can occasionally be off by several times what they show, above all where many bands cross near an edge, as in a supercell."}, "notes": ["Each mass is that of one parabolic band with as many electrons and the same conductivity or Seebeck coefficient.", "While one sign of carrier conducts, the coefficient depends on how the relaxation time changes with energy, and not on its length. The second set of values has scattering in proportion to the density of states, which in doped crystals missed measurements by more, nearly always falling short, and sometimes had the wrong sign.", "The highest power factor is sought among the dopings of 10¹⁷ to 10²¹ per cm³ that give the coefficient the carriers' own sign, and leave the Fermi level within 0.5 eV of the gap.", "Doping only moves the Fermi level in the static crystal's bands, which is crude at 10²¹ per cm³. Phonon drag and polarons are left out, and whether the crystal can be so doped or so heated isn't calculated.", "The remaining notes are on the crystal's structure and ground state.", "In a wide-gap oxide of Ti, V, Nb, Ta, Mo or W, the gap in r²SCAN+rVV10 is typically 0 to 15% below the measured edge of absorption, by our tests."], "caution": "Some of these results are doubtful; see the notes after them.", "structure": {"cell": {"a": 15.496, "b": 3.727, "c": 11.072, "beta": 133.59}, "sites": [["Li", "4i", 0.1476, 0, 0.8539], ["Nb", "4i", 0.1709, 0, 0.1832], ["Nb", "4i", 0.3867, 0, 0.6141], ["O", "2a", 0, 0, 0], ["O", "4i", 0.1585, 0, 0.3914], ["O", "4i", 0.2179, 0, 0.0765], ["O", "4i", 0.3433, 0, 0.4117], ["O", "4i", 0.3391, 0, 0.7653], ["O", "4i", 0.4564, 0, 0.2345]], "relaxed_in": "r²SCAN+rVV10", "starting_structure": "a calculated one from the Alexandria database"}, "values": {"net_doping_per_cm3": [1e+18, 1e+19, 1e+20, 1e+21], "seebeck_coefficient_microvolt_per_K": {"300 K": [-617, -418, -221, -51], "600 K": [-676, -478, -280, -85], "900 K": [-705, -506, -308, -106]}, "seebeck_coefficient_with_scattering_by_density_of_states_microvolt_per_K": {"300 K": [-604, -406, -208, -67], "600 K": [-678, -480, -283, -110], "900 K": [-720, -522, -324, -133]}, "seebeck_coefficient_by_axis_microvolt_per_K": {"best conducting": {"300 K": [-622, -424, -227, -59], "600 K": [-685, -486, -288, -92], "900 K": [-713, -515, -316, -113]}, "second": {"300 K": [-596, -397, -197, 19], "600 K": [-629, -430, -229, -3], "900 K": [-645, -446, -245, -20]}, "third": {"300 K": [-524, -326, -128, 3], "600 K": [-590, -392, -194, -17], "900 K": [-628, -430, -232, -47]}}, "conductivity_over_relaxation_time_1e18_per_ohm_m_s": {"300 K": [0.017, 0.17, 1.7, 14], "600 K": [0.015, 0.15, 1.5, 13], "900 K": [0.014, 0.14, 1.4, 13]}, "conductivity_over_relaxation_time_by_axis_1e18_per_ohm_m_s": {"best conducting": {"300 K": [0.041, 0.41, 4.1, 38], "600 K": [0.039, 0.39, 3.9, 37], "900 K": [0.037, 0.37, 3.7, 35]}, "second": {"300 K": [0.01, 0.1, 0.99, 4.1], "600 K": [0.0071, 0.071, 0.67, 3.2], "900 K": [0.0051, 0.051, 0.48, 2.5]}, "third": {"300 K": [2.4e-05, 0.00024, 0.0018, 0.0037], "600 K": [1.1e-05, 0.00011, 0.00092, 0.0033], "900 K": [6.7e-06, 6.7e-05, 0.00061, 0.0029]}}, "fermi_level_above_the_conduction_band_bottom_eV": {"300 K": [-0.13, -0.07, 0.0, 0.13], "600 K": [-0.31, -0.19, -0.06, 0.12], "900 K": [-0.49, -0.31, -0.13, 0.12]}, "conductivity_mass_in_electron_masses": {"300 K": [1.7, 1.7, 1.7, 2.0], "600 K": [1.8, 1.8, 1.9, 2.1], "900 K": [2.0, 2.0, 2.0, 2.2]}, "seebeck_mass_in_electron_masses": {"300 K": [2.6, 2.6, 2.5, 1.7], "600 K": [2.1, 2.1, 2.0, 1.5], "900 K": [1.7, 1.7, 1.7, 1.3]}, "highest_power_factor_over_relaxation_time_1e10_W_per_m_K2_s": {"300 K": 8.9, "600 K": 15, "900 K": 19}, "doping_at_that_power_factor_per_cm3": {"300 K": 2e+20, "600 K": 3e+20, "900 K": 4e+20}, "seebeck_coefficient_at_that_power_factor_microvolt_per_K": {"300 K": -170, "600 K": -178, "900 K": -184}, "gap_of_these_bands_eV": 3.1}, "ground_state": {"method": "r²SCAN+rVV10", "program": "dft", "energy_above_hull_meV_per_atom": 100, "magnetic_order": "none"}, "notes_on_the_results": {"notes": ["The bands have a gap of 3.10 eV, against a gap of 3.10 eV without spin–orbit coupling.", "Within 0.3 eV of their bottom, the conduction bands have minima at the zone-boundary point k = (1, 0, 0) (one valley). Here k is in the reciprocal axes of the conventional cell. Valleys with a barrier of under 15 meV between them count as one. Where two bands cross, the interpolation can make the crossing look like a valley.", "The sums count the calculated bands' states within 1.2 eV of the band edges, with BoltzTraP2's limit on the Fermi function's argument (fd._FD_XMAX) set to 60. For the second set, our script finds the mean squared velocity at each energy in bins of 0.005 meV, on up to eight randomly shifted k-meshes.", "BoltzTraP2 interpolated the bands from 376 k-points that symmetry leaves distinct, and misses further points near the edges by about 1 meV. The crystal's lattice planes lie up to 8.0 Å apart, so each k-point near a band edge was put on a line of 16 across the zone, at right angles to those planes. As a check, the sums were repeated with lines of half as many, and with a Fourier series that is smoother from one line to the next, each time with other random shifts. That changes the given tables of Seebeck coefficients and conductivities by 1% or less, with a coefficient's size taken as at least 86 μV/K and at most 500.", "The values without an axis are for grains of all orientations side by side. In so low a symmetry the axes are the conductivity's principal ones, which are found anew at each doping and temperature. It can conduct under 5% as well along the third as it does at best, so the coefficient there is of little use.", "The remaining notes are on the crystal's structure and ground state.", "Another structure of this formula, one from the Materials Project in space group C2/c, lies 45 meV per atom below the crystal."]}, "run_times": {"this_property": ["r²SCAN single point (17 atoms, 48 k-points): 7 s on 4 vCPUs (AMD EPYC).", "r²SCAN single point (17 atoms, 160 k-points): 6 s on 16 vCPUs (AMD EPYC).", "r²SCAN single point with band energies (17 atoms, 48 k-points, bands at 105 k-points): 7 s on 16 vCPUs (AMD EPYC).", "r²SCAN single point with band energies (17 atoms, 48 k-points, bands at 39 k-points): 10 s on 4 vCPUs (AMD EPYC).", "r²SCAN+SOC single point with band energies, 2 runs (17 atoms, 48 k-points): 19 s (bands at 50 k-points) and 34 s (bands at 129 k-points) on 16 vCPUs (AMD EPYC).", "r²SCAN+SOC single point with band energies (17 atoms, 48 k-points, bands at 243 k-points): 41 s on 16 vCPUs (Intel Xeon).", "BoltzTraP2, band interpolation and Boltzmann transport, 3 runs (17 atoms, 11 bands): from 13 s (192 irreducible k-points) to 14 s (376 irreducible k-points) on 4 vCPUs (AMD EPYC), summing to 40 s.", "BoltzTraP2, band interpolation and search for valleys (17 atoms, 11 bands, 139 irreducible k-points): 3 s on 4 vCPUs (AMD EPYC).", "Together these used 33 vCPU-minutes."]}}